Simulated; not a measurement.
{"series": "a molecule that takes the H off one passivated site (at H114, a dangling bond on Si, backed by three Si) in a stack of HfSiO₄ on Si(001), by the molecule", "what_changes": "the molecule", "about": "These values are gathered from the members' own records, and the series may have further members that aren't given here. A pair of members is compared in the methods that have both. The methods disagree on it if two put it in opposite orders, each by more than any stated margin, and it's otherwise too close to tell if one is within that margin. Signs are counted likewise. A percentage is null where the mean size is within the margin. Agreement between methods doesn't show that they're right.", "quantities": [{"quantity": "the barrier from the start, in eV", "methods_and_checks": [{"for": ["HCl", "HF"], "about": "Plane-wave PAW DFT, with waves that fade out about a cutoff of 510 eV and end at 561, the one k-point (¼, ¼, ¼) and 0.01 eV of Gaussian smearing. A learned potential proposed each route, and r²SCAN and HSE06 each relaxed its ends and its elastic band, unless a member's note says otherwise. The other hybrids are single points on HSE06's path, and the other functionals on r²SCAN's. Each member has its own lowest route, so the partner atoms can differ, as well as what the series changes. A route has a start and an end. Each is this route's own local minimum, with the reactants or the products side by side, and their lowest form can lie well under it. A site alone was relaxed once from the clean stack's structure, with no search for lower forms. Against 10 measured activation energies of H₂'s reaction with dangling bonds and of the H's loss, with zero-point terms, HSE06 was 0.35 eV off on average (16% of their size). That missed our marks, but beat predicting no change between like cases. The others' mean misses were: HISS 0.36 eV (17%), r²SCAN 0.39 eV (18%). At the Si and Ge of a channel, its barriers counted from H₂ in the gas were on average 0.33 eV too low (21%), and its energies to free an H atom 0.48 eV too high (18%). Some of the measured barriers count from H₂ dissolved in the oxide, which could move that first error by 0.1 eV (6%) either way. Those are all in Si, SiGe, SiC or SiO₂, and no other material's, passivant's or step's energy was checked."}, {"for": ["H₂", "H₂O"], "about": "Plane-wave PAW DFT, with waves that fade out about a cutoff of 510 eV and end at 561, the one k-point (¼, ¼, ¼) and 0.01 eV of Gaussian smearing. A learned potential proposed each route, and r²SCAN and HSE06 each relaxed its ends and its elastic band, unless a member's note says otherwise. The other hybrids are single points on HSE06's path, and the other functionals on r²SCAN's. Each member has its own lowest route, so the partner atoms can differ, as well as what the series changes. A route has a start and an end. Each is this route's own local minimum, with the reactants or the products side by side, and their lowest form can lie well under it. Against 10 measured activation energies of H₂'s reaction with dangling bonds and of the H's loss, with zero-point terms, HSE06 was 0.35 eV off on average (16% of their size). That missed our marks, but beat predicting no change between like cases. The others' mean misses were: HISS 0.36 eV (17%), r²SCAN 0.39 eV (18%). At the Si and Ge of a channel, its barriers counted from H₂ in the gas were on average 0.33 eV too low (21%), and its energies to free an H atom 0.48 eV too high (18%). Some of the measured barriers count from H₂ dissolved in the oxide, which could move that first error by 0.1 eV (6%) either way. Those are all in Si, SiGe, SiC or SiO₂, and no other material's, passivant's or step's energy was checked."}], "members": [{"member": "HCl", "HSE06": 0.45, "HISS": 0.52, "r²SCAN": 0.41, "r²SCAN+rVV10": 0.41, "RPBE": 0.31}, {"member": "HF", "HSE06": 1.44, "HISS": 1.54, "r²SCAN": 1.3, "r²SCAN+rVV10": 1.29, "RPBE": 1.11}, {"member": "H₂", "HSE06": 1.57, "HISS": 1.77, "r²SCAN": 1.6, "r²SCAN+rVV10": 1.55, "RPBE": 1.46}, {"member": "H₂O", "HSE06": 2.18, "HISS": 2.33, "r²SCAN": 2.05, "r²SCAN+rVV10": 2.03, "RPBE": 1.85}], "agreement": {"margin": 0.05, "all methods": {"on_each_member's_sign": {"agree": 4, "disagree": 0}, "on_each_pair's_order": {"agree": 6, "disagree": 0}}, "HISS against HSE06": {"on_each_member's_sign": {"agree": 4, "disagree": 0}, "on_each_pair's_order": {"agree": 6, "disagree": 0}, "mean_difference": 0.13, "mean_absolute_difference_as_percent_of_the_mean_size": 9.2, "mean_absolute_difference_in_changes_between_members_as_percent_of_their_mean_size": 8.3}, "r²SCAN against HSE06": {"on_each_member's_sign": {"agree": 4, "disagree": 0}, "on_each_pair's_order": {"agree": 6, "disagree": 0}, "mean_difference": -0.07, "mean_absolute_difference_as_percent_of_the_mean_size": 6.0, "mean_absolute_difference_in_changes_between_members_as_percent_of_their_mean_size": 11.3}, "r²SCAN+rVV10 against HSE06": {"on_each_member's_sign": {"agree": 4, "disagree": 0}, "on_each_pair's_order": {"agree": 6, "disagree": 0}, "mean_difference": -0.09, "mean_absolute_difference_as_percent_of_the_mean_size": 6.4, "mean_absolute_difference_in_changes_between_members_as_percent_of_their_mean_size": 9.4}, "RPBE against HSE06": {"on_each_member's_sign": {"agree": 4, "disagree": 0}, "on_each_pair's_order": {"agree": 6, "disagree": 0}, "mean_difference": -0.228, "mean_absolute_difference_as_percent_of_the_mean_size": 16.1, "mean_absolute_difference_in_changes_between_members_as_percent_of_their_mean_size": 16.0}}}, {"quantity": "the reverse barrier, in eV", "methods_and_checks": [{"for": ["HCl", "HF"], "about": "Plane-wave PAW DFT, with waves that fade out about a cutoff of 510 eV and end at 561, the one k-point (¼, ¼, ¼) and 0.01 eV of Gaussian smearing. A learned potential proposed each route, and r²SCAN and HSE06 each relaxed its ends and its elastic band, unless a member's note says otherwise. The other hybrids are single points on HSE06's path, and the other functionals on r²SCAN's. Each member has its own lowest route, so the partner atoms can differ, as well as what the series changes. A route has a start and an end. Each is this route's own local minimum, with the reactants or the products side by side, and their lowest form can lie well under it. A site alone was relaxed once from the clean stack's structure, with no search for lower forms. Against 10 measured activation energies of H₂'s reaction with dangling bonds and of the H's loss, with zero-point terms, HSE06 was 0.35 eV off on average (16% of their size). That missed our marks, but beat predicting no change between like cases. The others' mean misses were: HISS 0.36 eV (17%), r²SCAN 0.39 eV (18%). At the Si and Ge of a channel, its barriers counted from H₂ in the gas were on average 0.33 eV too low (21%), and its energies to free an H atom 0.48 eV too high (18%). Some of the measured barriers count from H₂ dissolved in the oxide, which could move that first error by 0.1 eV (6%) either way. Those are all in Si, SiGe, SiC or SiO₂, and no other material's, passivant's or step's energy was checked."}, {"for": ["H₂", "H₂O"], "about": "Plane-wave PAW DFT, with waves that fade out about a cutoff of 510 eV and end at 561, the one k-point (¼, ¼, ¼) and 0.01 eV of Gaussian smearing. A learned potential proposed each route, and r²SCAN and HSE06 each relaxed its ends and its elastic band, unless a member's note says otherwise. The other hybrids are single points on HSE06's path, and the other functionals on r²SCAN's. Each member has its own lowest route, so the partner atoms can differ, as well as what the series changes. A route has a start and an end. Each is this route's own local minimum, with the reactants or the products side by side, and their lowest form can lie well under it. Against 10 measured activation energies of H₂'s reaction with dangling bonds and of the H's loss, with zero-point terms, HSE06 was 0.35 eV off on average (16% of their size). That missed our marks, but beat predicting no change between like cases. The others' mean misses were: HISS 0.36 eV (17%), r²SCAN 0.39 eV (18%). At the Si and Ge of a channel, its barriers counted from H₂ in the gas were on average 0.33 eV too low (21%), and its energies to free an H atom 0.48 eV too high (18%). Some of the measured barriers count from H₂ dissolved in the oxide, which could move that first error by 0.1 eV (6%) either way. Those are all in Si, SiGe, SiC or SiO₂, and no other material's, passivant's or step's energy was checked."}], "members": [{"member": "HCl", "HSE06": 1.2, "HISS": 1.26, "r²SCAN": 1.18, "r²SCAN+rVV10": 1.18, "RPBE": 1.16}, {"member": "HF", "HSE06": 1.68, "HISS": 1.8, "r²SCAN": 1.59, "r²SCAN+rVV10": 1.55, "RPBE": 1.39}, {"member": "H₂", "HSE06": 1.57, "HISS": 1.77, "r²SCAN": 1.6, "r²SCAN+rVV10": 1.55, "RPBE": 1.46}, {"member": "H₂O", "HSE06": 1.51, "HISS": 1.65, "r²SCAN": 1.43, "r²SCAN+rVV10": 1.39, "RPBE": 1.29}], "agreement": {"margin": 0.05, "all methods": {"on_each_member's_sign": {"agree": 4, "disagree": 0}, "on_each_pair's_order": {"agree": 5, "disagree": 1}}, "HISS against HSE06": {"on_each_member's_sign": {"agree": 4, "disagree": 0}, "on_each_pair's_order": {"agree": 5, "disagree": 0, "too_close_to_tell": 1}, "mean_difference": 0.13, "mean_absolute_difference_as_percent_of_the_mean_size": 8.7, "mean_absolute_difference_in_changes_between_members_as_percent_of_their_mean_size": 29.3}, "r²SCAN against HSE06": {"on_each_member's_sign": {"agree": 4, "disagree": 0}, "on_each_pair's_order": {"agree": 5, "disagree": 0, "too_close_to_tell": 1}, "mean_difference": -0.04, "mean_absolute_difference_as_percent_of_the_mean_size": 3.7, "mean_absolute_difference_in_changes_between_members_as_percent_of_their_mean_size": 28.0}, "r²SCAN+rVV10 against HSE06": {"on_each_member's_sign": {"agree": 4, "disagree": 0}, "on_each_pair's_order": {"agree": 5, "disagree": 0, "too_close_to_tell": 1}, "mean_difference": -0.0725, "mean_absolute_difference_as_percent_of_the_mean_size": 4.9, "mean_absolute_difference_in_changes_between_members_as_percent_of_their_mean_size": 28.7}, "RPBE against HSE06": {"on_each_member's_sign": {"agree": 4, "disagree": 0}, "on_each_pair's_order": {"agree": 5, "disagree": 1}, "mean_difference": -0.165, "mean_absolute_difference_as_percent_of_the_mean_size": 11.1, "mean_absolute_difference_in_changes_between_members_as_percent_of_their_mean_size": 57.3}}}, {"quantity": "the reaction energy, in eV", "methods_and_checks": [{"for": ["HCl", "HF"], "about": "Plane-wave PAW DFT, with waves that fade out about a cutoff of 510 eV and end at 561, the one k-point (¼, ¼, ¼) and 0.01 eV of Gaussian smearing. A learned potential proposed each route, and r²SCAN and HSE06 each relaxed its ends and its elastic band, unless a member's note says otherwise. The other hybrids are single points on HSE06's path, and the other functionals on r²SCAN's. Each member has its own lowest route, so the partner atoms can differ, as well as what the series changes. A route has a start and an end. Each is this route's own local minimum, with the reactants or the products side by side, and their lowest form can lie well under it. A site alone was relaxed once from the clean stack's structure, with no search for lower forms. Against 10 measured activation energies of H₂'s reaction with dangling bonds and of the H's loss, with zero-point terms, HSE06 was 0.35 eV off on average (16% of their size). That missed our marks, but beat predicting no change between like cases. The others' mean misses were: HISS 0.36 eV (17%), r²SCAN 0.39 eV (18%). At the Si and Ge of a channel, its barriers counted from H₂ in the gas were on average 0.33 eV too low (21%), and its energies to free an H atom 0.48 eV too high (18%). Some of the measured barriers count from H₂ dissolved in the oxide, which could move that first error by 0.1 eV (6%) either way. Those are all in Si, SiGe, SiC or SiO₂, and no other material's, passivant's or step's energy was checked."}, {"for": ["H₂", "H₂O"], "about": "Plane-wave PAW DFT, with waves that fade out about a cutoff of 510 eV and end at 561, the one k-point (¼, ¼, ¼) and 0.01 eV of Gaussian smearing. A learned potential proposed each route, and r²SCAN and HSE06 each relaxed its ends and its elastic band, unless a member's note says otherwise. The other hybrids are single points on HSE06's path, and the other functionals on r²SCAN's. Each member has its own lowest route, so the partner atoms can differ, as well as what the series changes. A route has a start and an end. Each is this route's own local minimum, with the reactants or the products side by side, and their lowest form can lie well under it. Against 10 measured activation energies of H₂'s reaction with dangling bonds and of the H's loss, with zero-point terms, HSE06 was 0.35 eV off on average (16% of their size). That missed our marks, but beat predicting no change between like cases. The others' mean misses were: HISS 0.36 eV (17%), r²SCAN 0.39 eV (18%). At the Si and Ge of a channel, its barriers counted from H₂ in the gas were on average 0.33 eV too low (21%), and its energies to free an H atom 0.48 eV too high (18%). Some of the measured barriers count from H₂ dissolved in the oxide, which could move that first error by 0.1 eV (6%) either way. Those are all in Si, SiGe, SiC or SiO₂, and no other material's, passivant's or step's energy was checked."}], "members": [{"member": "HCl", "HSE06": -0.75, "HISS": -0.75, "r²SCAN": -0.77, "r²SCAN+rVV10": -0.77, "RPBE": -0.84}, {"member": "HF", "HSE06": -0.24, "HISS": -0.26, "r²SCAN": -0.29, "r²SCAN+rVV10": -0.26, "RPBE": -0.28}, {"member": "H₂", "HSE06": 0.0, "HISS": 0.0, "r²SCAN": 0.0, "r²SCAN+rVV10": 0.0, "RPBE": 0.0}, {"member": "H₂O", "HSE06": 0.67, "HISS": 0.68, "r²SCAN": 0.63, "r²SCAN+rVV10": 0.64, "RPBE": 0.55}], "agreement": {"margin": 0.05, "all methods": {"on_each_member's_sign": {"agree": 3, "disagree": 0, "too_close_to_tell": 1}, "on_each_pair's_order": {"agree": 6, "disagree": 0}}, "HISS against HSE06": {"on_each_member's_sign": {"agree": 3, "disagree": 0, "too_close_to_tell": 1}, "on_each_pair's_order": {"agree": 6, "disagree": 0}, "mean_difference": -0.0025, "mean_absolute_difference_as_percent_of_the_mean_size": 1.8, "mean_absolute_difference_in_changes_between_members_as_percent_of_their_mean_size": 2.0}, "r²SCAN against HSE06": {"on_each_member's_sign": {"agree": 3, "disagree": 0, "too_close_to_tell": 1}, "on_each_pair's_order": {"agree": 6, "disagree": 0}, "mean_difference": -0.0275, "mean_absolute_difference_as_percent_of_the_mean_size": 6.6, "mean_absolute_difference_in_changes_between_members_as_percent_of_their_mean_size": 3.8}, "r²SCAN+rVV10 against HSE06": {"on_each_member's_sign": {"agree": 3, "disagree": 0, "too_close_to_tell": 1}, "on_each_pair's_order": {"agree": 6, "disagree": 0}, "mean_difference": -0.0175, "mean_absolute_difference_as_percent_of_the_mean_size": 4.2, "mean_absolute_difference_in_changes_between_members_as_percent_of_their_mean_size": 2.0}, "RPBE against HSE06": {"on_each_member's_sign": {"agree": 3, "disagree": 0, "too_close_to_tell": 1}, "on_each_pair's_order": {"agree": 6, "disagree": 0}, "mean_difference": -0.0625, "mean_absolute_difference_as_percent_of_the_mean_size": 15.1, "mean_absolute_difference_in_changes_between_members_as_percent_of_their_mean_size": 9.1}}}, {"quantity": "the top's height over the separated reactants, with the site neutral, any molecule in the gas and any carrier at the band edge of Si, in eV", "methods_and_checks": [{"for": ["HCl", "HF"], "about": "Plane-wave PAW DFT, with waves that fade out about a cutoff of 510 eV and end at 561, the one k-point (¼, ¼, ¼) and 0.01 eV of Gaussian smearing. A learned potential proposed each route, and r²SCAN and HSE06 each relaxed its ends and its elastic band, unless a member's note says otherwise. The other hybrids are single points on HSE06's path, and the other functionals on r²SCAN's. Each member has its own lowest route, so the partner atoms can differ, as well as what the series changes. A route has a start and an end. Each is this route's own local minimum, with the reactants or the products side by side, and their lowest form can lie well under it. A site alone was relaxed once from the clean stack's structure, with no search for lower forms. Against 10 measured activation energies of H₂'s reaction with dangling bonds and of the H's loss, with zero-point terms, HSE06 was 0.35 eV off on average (16% of their size). That missed our marks, but beat predicting no change between like cases. The others' mean misses were: HISS 0.36 eV (17%), r²SCAN 0.39 eV (18%). At the Si and Ge of a channel, its barriers counted from H₂ in the gas were on average 0.33 eV too low (21%), and its energies to free an H atom 0.48 eV too high (18%). Some of the measured barriers count from H₂ dissolved in the oxide, which could move that first error by 0.1 eV (6%) either way. Those are all in Si, SiGe, SiC or SiO₂, and no other material's, passivant's or step's energy was checked."}, {"for": ["H₂", "H₂O"], "about": "Plane-wave PAW DFT, with waves that fade out about a cutoff of 510 eV and end at 561, the one k-point (¼, ¼, ¼) and 0.01 eV of Gaussian smearing. A learned potential proposed each route, and r²SCAN and HSE06 each relaxed its ends and its elastic band, unless a member's note says otherwise. The other hybrids are single points on HSE06's path, and the other functionals on r²SCAN's. Each member has its own lowest route, so the partner atoms can differ, as well as what the series changes. A route has a start and an end. Each is this route's own local minimum, with the reactants or the products side by side, and their lowest form can lie well under it. Against 10 measured activation energies of H₂'s reaction with dangling bonds and of the H's loss, with zero-point terms, HSE06 was 0.35 eV off on average (16% of their size). That missed our marks, but beat predicting no change between like cases. The others' mean misses were: HISS 0.36 eV (17%), r²SCAN 0.39 eV (18%). At the Si and Ge of a channel, its barriers counted from H₂ in the gas were on average 0.33 eV too low (21%), and its energies to free an H atom 0.48 eV too high (18%). Some of the measured barriers count from H₂ dissolved in the oxide, which could move that first error by 0.1 eV (6%) either way. Those are all in Si, SiGe, SiC or SiO₂, and no other material's, passivant's or step's energy was checked."}], "members": [{"member": "HCl", "HSE06": 1.47, "HISS": 1.46, "r²SCAN": 1.16, "r²SCAN+rVV10": 0.83, "RPBE": 1.97}, {"member": "HF", "HSE06": 1.27, "HISS": 1.3, "r²SCAN": 0.9, "r²SCAN+rVV10": 0.71, "RPBE": 1.3}, {"member": "H₂", "HSE06": 1.78, "HISS": 1.93, "r²SCAN": 1.73, "r²SCAN+rVV10": 1.57, "RPBE": 1.93}, {"member": "H₂O", "HSE06": 1.47, "HISS": 1.51, "r²SCAN": 1.09, "r²SCAN+rVV10": 0.84, "RPBE": 1.66}], "agreement": {"margin": 0.05, "all methods": {"on_each_member's_sign": {"agree": 4, "disagree": 0}, "on_each_pair's_order": {"agree": 4, "disagree": 0, "too_close_to_tell": 2}}, "HISS against HSE06": {"on_each_member's_sign": {"agree": 4, "disagree": 0}, "on_each_pair's_order": {"agree": 5, "disagree": 0, "too_close_to_tell": 1}, "mean_difference": 0.0525, "mean_absolute_difference_as_percent_of_the_mean_size": 3.8, "mean_absolute_difference_in_changes_between_members_as_percent_of_their_mean_size": 32.0}, "r²SCAN against HSE06": {"on_each_member's_sign": {"agree": 4, "disagree": 0}, "on_each_pair's_order": {"agree": 5, "disagree": 0, "too_close_to_tell": 1}, "mean_difference": -0.277, "mean_absolute_difference_as_percent_of_the_mean_size": 18.5, "mean_absolute_difference_in_changes_between_members_as_percent_of_their_mean_size": 68.6}, "r²SCAN+rVV10 against HSE06": {"on_each_member's_sign": {"agree": 4, "disagree": 0}, "on_each_pair's_order": {"agree": 5, "disagree": 0, "too_close_to_tell": 1}, "mean_difference": -0.51, "mean_absolute_difference_as_percent_of_the_mean_size": 34.1, "mean_absolute_difference_in_changes_between_members_as_percent_of_their_mean_size": 88.9}, "RPBE against HSE06": {"on_each_member's_sign": {"agree": 4, "disagree": 0}, "on_each_pair's_order": {"agree": 4, "disagree": 0, "too_close_to_tell": 2}, "mean_difference": 0.217, "mean_absolute_difference_as_percent_of_the_mean_size": 14.5, "mean_absolute_difference_in_changes_between_members_as_percent_of_their_mean_size": 94.8}}}, {"quantity": "the reaction energy between the separated reactants and products, in eV", "methods_and_checks": ["Plane-wave PAW DFT, with waves that fade out about a cutoff of 510 eV and end at 561, the one k-point (¼, ¼, ¼) and 0.01 eV of Gaussian smearing. A learned potential proposed each route, and r²SCAN and HSE06 each relaxed its ends and its elastic band, unless a member's note says otherwise. The other hybrids are single points on HSE06's path, and the other functionals on r²SCAN's. Each member has its own lowest route, so the partner atoms can differ, as well as what the series changes. A route has a start and an end. Each is this route's own local minimum, with the reactants or the products side by side, and their lowest form can lie well under it. A site alone was relaxed once from the clean stack's structure, with no search for lower forms. Against 10 measured activation energies of H₂'s reaction with dangling bonds and of the H's loss, with zero-point terms, HSE06 was 0.35 eV off on average (16% of their size). That missed our marks, but beat predicting no change between like cases. The others' mean misses were: HISS 0.36 eV (17%), r²SCAN 0.39 eV (18%). At the Si and Ge of a channel, its barriers counted from H₂ in the gas were on average 0.33 eV too low (21%), and its energies to free an H atom 0.48 eV too high (18%). Some of the measured barriers count from H₂ dissolved in the oxide, which could move that first error by 0.1 eV (6%) either way. Those are all in Si, SiGe, SiC or SiO₂, and no other material's, passivant's or step's energy was checked."], "members": [{"member": "HCl", "HSE06": 0.08, "HISS": 0.04, "r²SCAN": -0.15, "r²SCAN+rVV10": -0.37, "RPBE": 0.36}, {"member": "HF", "HSE06": -0.64, "HISS": -0.68, "r²SCAN": -0.83, "r²SCAN+rVV10": -0.88, "RPBE": -0.57}], "agreement": {"margin": 0.05, "all methods": {"on_each_member's_sign": {"agree": 1, "disagree": 1}, "on_each_pair's_order": {"agree": 1, "disagree": 0}}, "HISS against HSE06": {"on_each_member's_sign": {"agree": 1, "disagree": 0, "too_close_to_tell": 1}, "on_each_pair's_order": {"agree": 1, "disagree": 0}, "mean_difference": -0.04, "mean_absolute_difference_as_percent_of_the_mean_size": 11.1, "mean_absolute_difference_in_changes_between_members_as_percent_of_their_mean_size": 0.0}, "r²SCAN against HSE06": {"on_each_member's_sign": {"agree": 1, "disagree": 1}, "on_each_pair's_order": {"agree": 1, "disagree": 0}, "mean_difference": -0.21, "mean_absolute_difference_as_percent_of_the_mean_size": 58.3, "mean_absolute_difference_in_changes_between_members_as_percent_of_their_mean_size": 5.6}, "r²SCAN+rVV10 against HSE06": {"on_each_member's_sign": {"agree": 1, "disagree": 1}, "on_each_pair's_order": {"agree": 1, "disagree": 0}, "mean_difference": -0.345, "mean_absolute_difference_as_percent_of_the_mean_size": 95.8, "mean_absolute_difference_in_changes_between_members_as_percent_of_their_mean_size": 29.2}, "RPBE against HSE06": {"on_each_member's_sign": {"agree": 2, "disagree": 0}, "on_each_pair's_order": {"agree": 1, "disagree": 0}, "mean_difference": 0.175, "mean_absolute_difference_as_percent_of_the_mean_size": 48.6, "mean_absolute_difference_in_changes_between_members_as_percent_of_their_mean_size": 29.2}}}]}